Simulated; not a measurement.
{"formula": "Sr5CaBr12", "space_group": "C2/m", "property": "Bader charges", "method": {"name": "r²SCAN+rVV10, with Bader's analysis of the density", "program": "our DFT code", "known_error": "In our tests on over 100 crystals, our DFT code's and VASP's mean charges of an element differed by 0.01 e in the median, and by about 0.3 e at most, in perchlorates, where our DFT code's match a calculation with all the electrons."}, "notes": ["A Bader charge is not an oxidation state: in a salt it's usually smaller, and in an alloy it also counts how the atoms share the space.", "Our own script averages the atoms' charges, and gives any maximum of the density on a bond between two like atoms of a non-metal or metalloid to those atoms.", "The remaining notes are on the crystal's structure and ground state.", "The gap of a halide in r²SCAN+rVV10 is typically 25 to 35% too narrow, by our tests."], "structure": {"cell": {"a": 7.813, "b": 13.532, "c": 12.4, "beta": 102.13}, "sites": [["Sr", "2a", 0, 0, 0], ["Sr", "4g", 0, 0.3332, 0], ["Sr", "4h", 0, 0.1667, 0.5], ["Ca", "2d", 0, 0.5, 0.5], ["Br", "4i", 0.2221, 0, 0.6249], ["Br", "4i", 0.3759, 0, 0.1283], ["Br", "8j", 0.2014, 0.3402, 0.6248], ["Br", "8j", 0.1229, 0.1668, 0.8692]], "relaxed_in": "r²SCAN+rVV10", "starting_structure": "a calculated one from the Alexandria database"}, "values": {"mean_charges_e": {"Sr": 1.59, "Ca": 1.58, "Br": -0.79}, "mean_basin_volumes_Å3": {"Sr": 19.7, "Ca": 14.1, "Br": 43.2}}, "ground_state": {"method": "r²SCAN+rVV10", "program": "our DFT code", "energy_above_hull_meV_per_atom": 53, "magnetic_order": "none"}, "run_times": {"this_property": ["Our DFT code, r²SCAN+rVV10 single point with Bader charges (18 atoms, 63 k-points): 9 s on 16 vCPUs (AMD EPYC)."]}}